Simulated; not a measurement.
{"formula": "VCrAs4", "space_group": "Cm", "property": "band gap", "method": {"name": "HSE06, without phonons or spin–orbit coupling", "program": "dft", "known_error": "In our tests HSE06 closed several narrow gaps, of up to 0.3 eV, and an optical one of 0.75 eV. A zero can also be false where the real crystal has a lower symmetry."}, "notes": ["The run keeps the crystal's symmetry, so it could miss a gap that needs orbitals or charges to order.", "The remaining notes are on the crystal's structure and ground state.", "r²SCAN puts the magnetic metals Cr, Fe and Co too low in energy beside many of their compounds, so one that has been made can seem unstable, most of all where that element is among its competing phases.", "A non-collinear magnetic order, of which none was calculated, may be lower.", "r²SCAN can give a metal moments that are too large, or that the real one lacks, and can choose the wrong order."], "caution": "The crystal's structure or ground state is in some doubt; see the notes after the results.", "values": {"band_gap_eV": 0.0}, "structure": {"cell": {"a": 8.997, "b": 3.337, "c": 7.46, "beta": 120.05}, "sites": [["V", "2a", 0, 0, 0], ["Cr", "2a", 0.3138, 0, 0.3974], ["As", "2a", 0.0054, 0, 0.6597], ["As", "2a", 0.3017, 0, 0.7314], ["As", "2a", 0.5574, 0, 0.2928], ["As", "2a", 0.7484, 0, 0.0895]], "relaxed_in": "r²SCAN", "starting_structure": "a calculated one from the Open Quantum Materials Database"}, "ground_state": {"method": "r²SCAN", "program": "dft", "energy_above_hull_meV_per_atom": 105, "band_gap_eV": 0.0, "magnetic_order": "antiferromagnetic"}, "notes_on_the_results": {"notes": ["The valence and conduction bands overlap, by at least 0.15 eV.", "The remaining notes are on the crystal's structure and ground state.", "In its magnetic order, a distortion shifts atoms by up to 0.08 Å, which is averaged out in the structure that is given."]}, "run_times": {"this_property": ["HSE06 single point with band energies (24 atoms, 48 k-points, bands at 11 k-points, spin-polarised): 3.0 min on 32 vCPUs (AMD EPYC).", "HSE06 single point (24 atoms, 48 k-points, spin-polarised): 90 s on 32 vCPUs (AMD EPYC).", "Together these used 2.4 vCPU-hours."]}}